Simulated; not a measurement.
{"formula": "YAg2Al2", "space_group": "I4/mmm", "property": "Bader charges", "method": {"name": "r²SCAN, with Bader's analysis of the density", "program": "our DFT code", "known_error": "In our tests on over 100 crystals, our DFT code's and VASP's mean charges of an element differed by 0.01 e in the median, and by about 0.3 e at most, in perchlorates, where our DFT code's match a calculation with all the electrons."}, "notes": ["A Bader charge is not an oxidation state: in a salt it's usually smaller, and in an alloy it also counts how the atoms share the space.", "Our own script averages the atoms' charges, and gives any maximum of the density on a bond between two like atoms of a non-metal or metalloid to those atoms.", "Electrons between the atoms, as in an electride, count as an atom's unless the density has a maximum there."], "structure": {"cell": {"a": 4.332, "c": 10.629}, "sites": [["Y", "2a", 0, 0, 0], ["Ag", "4d", 0, 0.5, 0.25], ["Al", "4e", 0, 0, 0.3821]], "relaxed_in": "r²SCAN", "starting_structure": "a calculated one from the Open Quantum Materials Database"}, "values": {"mean_charges_e": {"Y": 1.69, "Ag": -1.38, "Al": 0.53}, "mean_basin_volumes_Å3": {"Y": 17.4, "Ag": 25.5, "Al": 15.6}}, "ground_state": {"method": "r²SCAN", "program": "our DFT code", "energy_above_hull_meV_per_atom": 71, "magnetic_order": "none"}, "run_times": {"this_property": ["Our DFT code, r²SCAN single point with Bader charges (5 atoms, 864 k-points): 15 s on 4 vCPUs (Intel Xeon)."]}}